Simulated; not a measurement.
{"formula": "YAgSn", "space_group": "P6_3mc", "property": "electron–phonon coupling and superconductivity", "method": {"name": "Harmonic phonons and their coupling to the electrons by linear response in PBEsol, with spin–orbit coupling, and then the isotropic Eliashberg equations, with an assumed μ* of 0.13, the conventional value (arXiv:cond-mat/9604124), which we take at the phonons' root mean square energy", "program": "dft", "known_error": "In our tests on 11 heavy superconductors it gave 0.4 to 3.4 times the measured transition temperatures, and typically 0.8 times."}, "notes": ["The mesh of phonons stands for a supercell 14 Å wide. The electrons' smearing of 0.4 eV, with which the phonons were calculated, can hide a weak charge-density wave. For the sums over the Fermi surface, the phonons and their coupling were interpolated onto a much denser mesh.", "A transition temperature of zero means that none was found down to 0.1 K.", "It's in PBEsol since we don't run r²SCAN's linear response with spin–orbit coupling."], "caution": "Some of these results are doubtful; see the notes after them.", "structure": {"cell": {"a": 4.705, "c": 7.447}, "sites": [["Y", "2a", 0, 0, 0], ["Ag", "2b", "1/3", "2/3", 0.1854], ["Sn", "2b", "1/3", "2/3", 0.7806]], "relaxed_in": "r²SCAN", "starting_structure": "a calculated one from the Materials Project"}, "values": {"electron_phonon_coupling_lambda": 0.09, "lambda_by_the_element_that_moves": {"Y": 0.03, "Ag": 0.03, "Sn": 0.03}, "three_lowest_branches_share_of_lambda_percent": 20, "most_strongly_coupled_share_of_the_zone_that_gives_half_of_lambda_percent": 22, "superconducting_temperature_K": 0.0, "superconducting_temperature_at_other_mu_star_K": {"0.10": 0, "0.16": 0}, "superconducting_temperature_anisotropic_K": 0.0, "sommerfeld_coefficient_with_phonon_enhancement_mJ_per_K2_per_mol_of_formula_units": 1.1, "states_of_both_spins_at_fermi_level_per_eV_per_atom": 0.15, "plasma_energy_eV": 2.0, "root_mean_square_fermi_speed_1e6_m_per_s": 0.5, "coupling_weighted_logarithmic_mean_phonon_energy_meV": 13, "coupling_weighted_root_mean_square_phonon_energy_meV": 15, "lambda_times_mean_square_phonon_energy_meV2": 18, "phonon_energy_below_which_half_of_lambda_lies_meV": 12, "highest_phonon_energy_meV": 23}, "ground_state": {"method": "r²SCAN", "program": "dft", "energy_above_hull_meV_per_atom": 0, "magnetic_order": "none"}, "notes_on_the_results": {"notes": ["The values aren't for the structure given, but for the one to which it relaxes again in PBEsol without spin–orbit coupling, where its volume is 3.7% smaller.", "With an eighth of the points on the mesh for the Fermi surface, λ comes out 2% higher. The full mesh's density of states is within 3% of the converged one. The phonons' own mesh wasn't refined. At q = (0.5, 0, 0) and q = (0.5, 0, 0.5) in the reciprocal axes of the cell that is given, where a distortion would double the primitive cell, the phonons are merely interpolated, so an instability there could be missed.", "The remaining notes are on the crystal's structure and ground state.", "Learned potentials relaxed some other structures of this formula and put them higher, and DFT didn't calculate them, so one may still be lower."]}, "run_times": {"this_property": ["PBEsol single point, 2 runs (6 atoms): 3 s (75 k-points) and 6 s (847 k-points) on 4 vCPUs.", "PBEsol relaxation (6 atoms, 320 k-points, 6 steps): 9 s on 4 vCPUs (AMD EPYC 9R45).", "PBEsol+SOC DFPT electron–phonon coupling with its ground state, Boltzmann resistivity and Eliashberg equations (6 atoms, 144 k-points, 18-point q-mesh, 3,888-point fine k- and q-mesh): 19 min on 60 vCPUs (Intel Xeon).", "Together these used 19 vCPU-hours."]}}